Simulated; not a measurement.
{"formula": "NdNbO4", "space_group": "C2/c", "property": "surface energy and band edges", "of": {"face": "(1 1 0)", "termination": "NdO, with O at 0.44 Å beneath it as cut"}, "method": {"name": "r²SCAN on a slab, with HSE06 for the band edges that are marked so", "program": "our DFT code", "known_error": "In our tests on ten faces, ionisation energies were on average 0.4 eV off in HSE06 and 0.8 in r²SCAN, and up to 1.1 and 1.7 too low (MgO), and seven faces' affinities 0.3 and 0.4 eV off on average, and up to 0.9 and 1.2; the surface energy is untested."}, "notes": ["The cut breaks 18.3 Nd–O (2.42 to 2.49 Å) bonds per nm², for the two new faces together.", "The band edges leave out the 4f levels of Nd, which may really lie in the gap and set the ionisation energy or the affinity.", "The slab is bare and stoichiometric. A learned potential (PET-OMat) chose its cut and starting positions, from which r²SCAN relaxed it, with its middle held. A reconstruction may have been missed.", "The remaining notes are on the crystal's structure and ground state.", "Nd is calculated as trivalent, with its 4f electrons held in the core, so their moment and levels are left out. Its PAW file is pslibrary's, regenerated with an added f projector that was set by agreement with VASP.", "The gap in r²SCAN is usually too narrow, but the 4f levels that are left out, above all Pr's and Tb's, can really lie inside a wide gap, and make the real one narrower still."], "values": {"surface_energy_J_per_m2": 1.22, "ionisation_energy_eV": 5.34, "electron_affinity_eV": 1.12, "ionisation_energy_hse06_eV": 6.01, "electron_affinity_hse06_eV": 0.73, "gap_at_face_eV": 4.23, "tensile_surface_stress_averaged_over_directions_N_per_m": 1.5, "outer_atoms_move_out_from_slab_middle_A": {"O": 0.17, "Nd": -0.28}}, "structure": {"cell": {"a": 7.303, "b": 11.363, "c": 5.197, "beta": 131.76}, "sites": [["Nd", "4e", 0, 0.1284, 0.25], ["Nb", "4e", 0, 0.608, 0.25], ["O", "8f", 0.1527, 0.2928, 0.6598], ["O", "8f", 0.2421, 0.4665, 0.1852]], "relaxed_in": "r²SCAN", "starting_structure": "a measured one from the Crystallography Open Database", "slab": {"atoms": 60, "thickness_A": 24.6, "surface_cell": {"a": 5.2, "b": 6.75, "gamma": 68.9}}}, "ground_state": {"method": "r²SCAN", "program": "our DFT code", "energy_above_hull_meV_per_atom": 0, "magnetic_order_without_4f_moments": "none"}, "run_times": {"this_property": ["The learned potential PET-OMat, first guess at the structure, which DFT may not use (12 atoms): 9 s on 4 vCPUs (Intel Xeon).", "The learned potential PET-OMat, screening and relaxations of candidate slabs, 3 runs (at most 128 atoms): from 75 s (1 face) to 13 min (14 faces) on 16 vCPUs, summing to 16 min.", "Our DFT code, r²SCAN relaxation in a fixed cell, 6 runs (cell with vacuum): from 11 s (24 atoms, 12 k-points, 6 steps) to 29 s (60 atoms, 12 k-points, 7 steps) on 16 vCPUs (AMD EPYC), summing to 2.1 min.", "Our DFT code, r²SCAN single point, 7 runs: from 8 s (12 atoms, 60 k-points) to 25 s (36 atoms, 6 k-points, cell with vacuum) on 4 vCPUs (AMD EPYC), summing to 1.9 min.", "Our DFT code, r²SCAN single point, 5 runs (cell with vacuum): from 10 s (36 atoms, 12 k-points) to 24 s (60 atoms, 12 k-points) on 16 vCPUs (AMD EPYC), summing to 80 s.", "Our DFT code, r²SCAN single point with band energies, 3 runs (cell with vacuum): from 25 s (36 atoms, 16 k-points, bands at 38 k-points) to 44 s (60 atoms, 12 k-points, bands at 29 k-points) on 16 vCPUs (AMD EPYC), summing to 1.8 min.", "Our DFT code, r²SCAN single point with band energies, 2 runs (12 atoms, bands at 1 k-point): 5 s (32 k-points) and 6 s (45 k-points) on 4 vCPUs (Intel Xeon).", "Our DFT code, HSE06 single point with band energies (12 atoms, 32 k-points, bands at 3 k-points): 41 s on 16 vCPUs (AMD EPYC).", "Our DFT code, HSE06 single point, 3 runs (cell with vacuum): from 3.4 min (24 atoms, 9 k-points) to 5.0 min (36 atoms, 6 k-points) on 16 vCPUs (AMD EPYC), summing to 13 min.", "Together these used 9.5 vCPU-hours.", "These runs were for 3 cuts of its faces together."]}}